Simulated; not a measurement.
{"formula": "Cd3(BO3)2", "space_group": "P-1", "property": "refractive index and optical absorption", "method": {"name": "r²SCAN by independent particles, moved to HSE06's gap, without excitons, local fields, phonons or spin–orbit coupling", "program": "dft", "known_error": "In our tests on 54 crystals with direct gaps over 1.2 eV, it missed the refractive index measured below the gap by 3% on average, while Abbe numbers were about a quarter too high, and absorption near the edge was often only half the measured."}, "notes": ["The onsets share the error of HSE06's gap. In our tests on 31 oxides and halides of Zn, Cd, Ga, In, Ge, Sn or Sb, HSE06's gap was nearly always narrower than the measured one, by 0.55 eV on average.", "The remaining notes are on the crystal's structure and ground state.", "The gap of an oxide of Zn, Cd, In or tetravalent Sn in r²SCAN is often half the real one."], "values": {"refractive_index_at_long_wavelengths": 1.8, "electronic_permittivity": 3.24, "refractive_index_at_589_nm": 1.83, "refractive_index_at_589_nm_by_polarisation": {"at 34° from b": 1.78, "at 44° from c": 1.84, "at 42° from a": 1.87}, "birefringence_at_long_wavelengths": 0.083, "birefringence_at_589_nm": 0.091, "abbe_number": 40, "onset_of_direct_absorption_at_1_per_μm_eV": 4.43, "onset_above_band_gap_eV": 1.08, "onset_of_direct_absorption_at_10_per_μm_eV": 5.43, "direct_absorption_at_589_nm_per_μm": 0, "efficiency_of_an_ideal_solar_cell_0.5_μm_thick_by_direct_absorption_percent": 0.1}, "structure": {"cell": {"a": 6.132, "b": 6.172, "c": 7.45, "alpha": 76.35, "beta": 80.67, "gamma": 82.35}, "sites": [["Cd", "2i", 0.1253, 0.2394, 0.4984], ["Cd", "2i", 0.2292, 0.0644, 0.059], ["Cd", "2i", 0.3678, 0.5565, 0.7944], ["B", "2i", 0.1204, 0.5651, 0.1386], ["B", "2i", 0.4118, 0.832, 0.3728], ["O", "2i", 0.0376, 0.4703, 0.7055], ["O", "2i", 0.1086, 0.756, 0.9967], ["O", "2i", 0.1921, 0.9267, 0.3821], ["O", "2i", 0.2937, 0.4026, 0.1154], ["O", "2i", 0.4775, 0.1733, 0.8036], ["O", "2i", 0.4879, 0.2565, 0.4722]], "relaxed_in": "r²SCAN", "starting_structure": "a calculated one from the Materials Project"}, "ground_state": {"method": "r²SCAN", "program": "dft", "energy_above_hull_meV_per_atom": 0, "magnetic_order": "none"}, "notes_on_the_results": {"notes": ["Every transition is moved up by 1.12 eV, which makes the least direct gap 3.59 eV, as in HSE06. The band gap in HSE06 is 3.35 eV, and without phonons nothing is absorbed between the two.", "The transition across r²SCAN's least direct gap, at Γ, is weak: its Kane energy 2|p|²/m is 0.02 eV, as a mean over polarisations. That is summed over the 2 transitions within about 0.03 eV of the lowest. The first transition at that point whose mean Kane energy is 1 eV or more lies 0.99 eV higher.", "Direct absorption that is under 1 per μm, but can still matter in a thick piece, begins at the least direct gap of 3.59 eV.", "Some polarisation reaches 1 per μm at 4.19 eV, and at 5.00 eV all of them do, a spread of 0.81 eV. The first polarisation lies nearly perpendicular to the ab plane and the last at 34° from b, 90° apart.", "Up to 11 eV, the mean ε₂, smoothed by 0.1 eV, has a peak of 3.1 at 10.3 eV."]}, "run_times": {"this_property": ["HSE06 single point with band energies (22 atoms, 45 k-points, bands at 7 k-points): 51 s on 16 vCPUs (AMD EPYC).", "r²SCAN single point with independent-particle optics, 2 runs (22 atoms, 72 k-points): 13 s (1 k-point for the optics, 31 empty bands) and 4.3 min (61 empty bands, k·p interpolation between the k-points) on 16 vCPUs (AMD EPYC).", "Together these used 86 vCPU-minutes."]}}